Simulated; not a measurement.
{"formula": "MgPd7Cu4", "space_group": "P-1", "property": "electric field gradients and quadrupole couplings", "method": {"name": "r²SCAN", "program": "our DFT code", "known_error": "In our tests on 74 crystals, 83 quadrupole couplings of various elements lay typically 10% from the measured ones, and within 25% four times in five, though small ones can be far off."}, "notes": ["The gradients are for atoms at rest. Vzz is the tensor's principal value of largest size. A coupling is the size of eQVzz/h, for the isotope's tabulated quadrupole moment Q (Stone, IAEA, INDC(NDS)-0833, 2021). A site's number counts its element's sites in the structure's order."], "caution": "Some of these results are doubtful; see the notes after them.", "values": {"sites": {"Mg": {"Vzz_1e21_V_per_m2": 0.42, "asymmetry": 0.43, "isotope": "25Mg", "quadrupole_coupling_size_MHz": 2.03, "highest_NQR_line_MHz": 0.59}, "Pd1": {"Vzz_1e21_V_per_m2": 5.43, "asymmetry": 0.56, "isotope": "105Pd", "quadrupole_coupling_size_MHz": 86.7, "highest_NQR_line_MHz": 24.7}, "Pd2": {"Vzz_1e21_V_per_m2": -3.27, "asymmetry": 0.77, "isotope": "105Pd", "quadrupole_coupling_size_MHz": 52.1, "highest_NQR_line_MHz": 14.3}, "Pd3": {"Vzz_1e21_V_per_m2": 0.86, "asymmetry": 0.66, "isotope": "105Pd", "quadrupole_coupling_size_MHz": 13.7, "highest_NQR_line_MHz": 3.84}, "Pd4": {"Vzz_1e21_V_per_m2": 2.38, "asymmetry": 0.52, "isotope": "105Pd", "quadrupole_coupling_size_MHz": 38.0, "highest_NQR_line_MHz": 10.9}, "Cu1": {"Vzz_1e21_V_per_m2": 1.09, "asymmetry": 0.35, "Vzz_axis": "at 77° to its shortest bond (to Pd)", "isotope": "63Cu", "quadrupole_coupling_size_MHz": 5.79, "highest_NQR_line_MHz": 2.95}, "Cu2": {"Vzz_1e21_V_per_m2": 1.69, "asymmetry": 0.18, "Vzz_axis": "at 87° to its shortest bond (to Pd)", "isotope": "63Cu", "quadrupole_coupling_size_MHz": 9.0, "highest_NQR_line_MHz": 4.52}}}, "structure": {"cell": {"a": 4.722, "b": 5.367, "c": 7.143, "alpha": 76.92, "beta": 72.07, "gamma": 88.86}, "sites": [["Mg", "1a", 0, 0, 0], ["Pd", "1c", 0, 0.5, 0], ["Pd", "2i", 0.1694, 0.9182, 0.3397], ["Pd", "2i", 0.3242, 0.3333, 0.6609], ["Pd", "2i", 0.4941, 0.7488, 0.9969], ["Cu", "2i", 0.1674, 0.4176, 0.3315], ["Cu", "2i", 0.3417, 0.8286, 0.6612]], "relaxed_in": "r²SCAN", "starting_structure": "a calculated one from the Alexandria database"}, "ground_state": {"method": "r²SCAN", "program": "our DFT code", "energy_above_hull_meV_per_atom": 39, "magnetic_order": "none"}, "notes_on_the_results": {"notes": ["At Cu1, a coarser mesh of k-points changes the gradient by 7%.", "By Löwdin's projections, Cu1's d orbitals hold 9.78 electrons, and dxy + dx²−y² − (dxz + dyz)/2 − dz² is 0.00, with z along the axis of Vzz; Cu2's d orbitals hold 9.80 electrons, and dxy + dx²−y² − (dxz + dyz)/2 − dz² is +0.01, with z along the axis of Vzz. These counts move charge from anions to cations, so they compare only between sites with like neighbours, and to about 0.03 electron. A positive imbalance makes Vzz more positive, but uneven p orbitals, which aren't counted, often outweigh it.", "The gradient at Pd1, Pd2, Pd3 and Pd4 is what is left of large parts that cancel. In our repeats of gradients over 0.3 × 10²¹ V/m² that passed our other checks, our DFT code's and VASP's sizes differed by over a quarter at 3 of 36 sites of Pd and 12 of 55 of Pt.", "At Mg, Pd1, Pd2, Pd3 and Pd4, a coarser mesh of k-points may change the gradient by up to a quarter, or by 0.04 × 10²¹ V/m² where it is small."]}, "run_times": {"this_property": ["Our DFT code, r²SCAN single point with electric field gradients, 2 runs (12 atoms): 33 s (540 k-points) and 65 s (1,152 k-points) on 16 vCPUs (AMD EPYC).", "Our DFT code, r²SCAN single point (12 atoms, 540 k-points): 49 s on 16 vCPUs (AMD EPYC).", "Together these used 39 vCPU-minutes."]}}